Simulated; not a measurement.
{"title": "The resistivity that dilute W adds to Ni2Al3", "method": "Plane-wave PAW DFT in our DFT code, at 570 eV with a Fermi–Dirac smearing of 0.1 eV. In a small cell of 90 sites, r²SCAN relaxed each defect from one or more shaken starts with no symmetry, and the lowest end was searched for lower electronic and magnetic states in each functional but LAK, which is run without spin, and only where r²SCAN finds no moment. A moment that gains under 0.01 eV is dropped. That form, and up to two within 0.2 eV of it, were then relaxed with their symmetry held in a large cell of 180 sites at the crystal's own lattice, which chose between them. The resistivity is that of a lone defect in the infinite metal, to all orders in the large cell's self-consistent potential (on 3×3×3 k-points), and is averaged over its equivalent sites and orientations. One at.% is one defect for each 100 of the crystal's atoms. At the Ni site, a separate search in that small cell began with the guest in holes beside the empty site, or in the place of an unlike neighbour that had moved onto it. A few of its lowest new ends were further starts, and were ranked in the large cell too. One is taken if it's lower by about 0.02 eV or more. At the Ni site, a lower form of another sort, with the guest well off that site or a host atom off its own, is given separately, as a pair. Its gain is from the final runs, while the energies of the next lowest ends are the relaxations', so the two can differ. PBEsol, RPBE and LAK take the same structure, scaled to their own volume of the crystal. It's the cold, dilute limit, with no phonons, clusters or Kondo effect, and with no spin–orbit coupling unless that is named.", "our tests": "In our r²SCAN tests on about ten symmetric defects in six good metals, a denser mesh or a smearing of 0.04 eV changed the resistivity by at most 2%, and a cell of half the size by at most 4% (or 5% for one very weak scatterer). On 28 impurities' places, about twice as many fresh starts of the same kinds found nothing lower by more than about 0.01 eV, but other kinds of start often did. The functionals' spread is no bound on the error. Every guest between the sites also had a separate search, which began with it in a host atom's place. That found a lower form for about one in twelve, all in compounds, and their records give that form or tell of it. About half of all the guests between the sites also had a wider search in VASP, which led to a form lower than ours for about 4% of them, so some of the rest probably have one too. Where H, B, C, N, O, F, P, S, Cl or Ar stands for a host atom, it was also searched from farther off that site. That found a lower form or pair at about one site in five, as their records say. Other guests had that search only in a few roomy hosts. About 600 of the searched sites also had a wider search in VASP, which led to a still lower form or pair at about 4% of them, so some of the rest probably have one too.", "lab check": "This method passed its lab check on elemental metals. The main method differed from the measured residual resistivities of 67 solutes and vacancies, in 12 elemental metals, by 30% on average, where our limit for passing is 35%. The 6 vacancies were off by a factor of 1.6 on average (5 too high), and the 12 solutes in cobalt by a factor of 1.6 on average (11 too low). The worst was a magnetic solute, too low by a factor of 4.9 in r²SCAN, but within a quarter in three other functionals. The main method differed from 6 less certain values, among them Ru's only two, by a factor of 2.3 on average. We found no measurement for Rh, Ir or a compound.", "host": {"formula": "Ni2Al3", "structure": "D513", "space group": "P-3m1 (164)", "a, b and c in r²SCAN, Å": [4.006, 4.006, 4.866]}, "defects": [{"defect": "W between the sites", "the added resistivity in the dilute limit, in µΩ·cm per at.%, as a mean over directions": {"r²SCAN": 48.0, "PBEsol": 43.1, "RPBE": 44.7, "LAK": 50.3}, "the methods' range, as % of their mean": 15, "that resistivity along each axis, in r²SCAN": {"a": 34.7, "c": 74.6}, "that resistivity from the small cell, in r²SCAN": {"relaxed": 48.3, "relaxed, with spin–orbit coupling": 47.7}, "the relaxed defect, in r²SCAN": {"nearest atoms' distances from it, Å (and those of their sites in the perfect crystal)": ["6 Al at 2.56 (2.42)", "2 Al at 2.63 (2.43)", "6 Ni at 2.86 (2.88)"], "largest move of a host atom, Å": 0.2, "swelling of the crystal at a fixed number of sites, Å³, from the stress": 10.3, "Bader charge, e": -2.89, "host atoms' median Bader charges, e": {"Ni": -2.78}}, "search": {"starts": 1}}, {"defect": "W on the Al site 1a", "the added resistivity in the dilute limit, in µΩ·cm per at.%, as a mean over directions": {"r²SCAN": 37.3, "PBEsol": 33.3, "RPBE": 33.8, "LAK": 36.0}, "the methods' range, as % of their mean": 11, "that resistivity along each axis, in r²SCAN": {"a": 28.4, "c": 55.1}, "that resistivity from the small cell, in r²SCAN": {"relaxed": 38.3, "with the host's atoms left on their sites": 38.5, "relaxed, with spin–orbit coupling": 39.1}, "the relaxed defect, in r²SCAN": {"nearest atoms' distances from it, Å (and those of their sites in the perfect crystal)": ["6 Ni at 2.42 (2.42)", "6 Al at 2.90 (2.88)"], "largest move of a host atom, Å": 0.02, "swelling of the crystal at a fixed number of sites, Å³, from the stress": 4.0, "Bader charge, e": 0.43, "host atoms' median Bader charges, e": {"Ni": -2.75}}, "search": {"starts": 1}}, {"defect": "W on the Al site 2d", "the added resistivity in the dilute limit, in µΩ·cm per at.%, as a mean over directions": {"r²SCAN": 38.3, "PBEsol": 36.8, "RPBE": 36.9, "LAK": 36.4}, "the methods' range, as % of their mean": 5, "that resistivity along each axis, in r²SCAN": {"a": 29.7, "c": 55.7}, "that resistivity from the small cell, in r²SCAN": {"relaxed": 39.3, "with the host's atoms left on their sites": 43.7, "relaxed, with spin–orbit coupling": 39.5}, "the relaxed defect, in r²SCAN": {"nearest atoms' distances from it, Å (and those of their sites in the perfect crystal)": ["1 Ni at 2.41 (2.47)", "3 Ni at 2.45 (2.51)", "1 Ni at 2.46 (2.40)", "3 Al at 2.78 (2.74)", "3 Al at 2.89 (2.86)"], "largest move of a host atom, Å": 0.06, "swelling of the crystal at a fixed number of sites, Å³, from the stress": 3.1, "Bader charge, e": 0.26, "host atoms' median Bader charges, e": {"Ni": -2.75}}, "search": {"starts": 1}}, {"defect": "W on the Ni site", "the added resistivity in the dilute limit, in µΩ·cm per at.%, as a mean over directions": {"r²SCAN": 57.8, "PBEsol": 54.0, "RPBE": 54.9, "LAK": 63.2}, "the methods' range, as % of their mean": 16, "that resistivity along each axis, in r²SCAN": {"a": 43.7, "c": 85.9}, "that resistivity from the small cell, in r²SCAN": {"relaxed": 57.6, "with the host's atoms left on their sites": 48.5, "relaxed, with spin–orbit coupling": 57.3}, "the relaxed defect, in r²SCAN": {"nearest atoms' distances from it, Å (and those of their sites in the perfect crystal)": ["1 Al at 2.51 (2.37)", "1 Al at 2.53 (2.49)", "3 Al at 2.54 (2.41)", "3 Al at 2.62 (2.54)", "3 Ni at 2.69 (2.69)"], "largest move of a host atom, Å": 0.14, "swelling of the crystal at a fixed number of sites, Å³, from the stress": 12.9, "Bader charge, e": -3.69, "host atoms' median Bader charges, e": {"Ni": -2.76}}, "search": {"starts": 1}, "doubts": ["Some of these results are doubtful; see the notes after them."], "notes_on_the_results": {"doubts": ["In r²SCAN it's only metastable, since the same atoms are 0.62 eV lower as a pair: W in a hole 2.9 Å from a vacancy on the Ni site."]}}], "lower pairs": [{"defect": "W in a hole 2.9 Å from a vacancy on the Ni site", "the added resistivity in the dilute limit, in µΩ·cm per at.%, as a mean over directions": {"r²SCAN": 52.9, "PBEsol": 49.9, "RPBE": 50.8, "LAK": 54.1}, "the methods' range, as % of their mean": 8, "its energy less that of W on the Ni site, which has the same atoms, eV": {"r²SCAN": -0.62, "PBEsol": -0.57, "RPBE": -0.46}, "that resistivity along each axis, in r²SCAN": {"a": 41.7, "c": 75.3}, "that resistivity from the small cell, in r²SCAN": {"relaxed": 53.3, "with the host's atoms left on their sites": 39.3, "relaxed, with spin–orbit coupling": 53.1}, "the relaxed defect, in r²SCAN": {"nearest atoms' distances from it, Å (and those of their sites in the perfect crystal)": ["1 Al at 2.54 (2.42)", "2 Al at 2.55 (2.43)", "2 Al at 2.56 (2.42)", "1 Al at 2.57 (2.43)", "1 Al at 2.61 (2.45)", "1 Al at 2.62 (2.41)", "3 Ni at 2.85 (2.87)", "2 Ni at 2.87 (2.90)"], "largest move of a host atom, Å": 0.21, "distance from the site's middle, Å": 2.9, "swelling of the crystal at a fixed number of sites, Å³, from the stress": 9.5, "Bader charge, e": -3.26, "host atoms' median Bader charges, e": {"Ni": -2.79}}, "search": {"starts": 2, "of which ended in this form": 1, "next lowest ends, in r²SCAN": [{"eV higher, in the large cell": 0.62, "nearest atoms": {"Al": 8, "Ni": 3}, "shortest distance, Å": 2.51}]}}], "where it sits": {"about": "Each place's energy over the lowest one's, in eV, with any host atom that it replaces returned to the crystal. Vibrations are left out, and this doesn't say how much dissolves. The energies depend on the host's chemical potentials, and are given at the two outer bounds, where one of its own point defects costs nothing. A compound that forms a second phase first can stop an eV or more short of either. A functional is left out if those defects lack it, or if in it they would form by themselves. A place that is lowest at both bounds is lowest at any composition, and otherwise these don't settle it.", "at the bound that is rich in Ni": {"between the sites": {"r²SCAN": 0.0, "PBEsol": 0.0, "RPBE": 0.0}, "on the Al site 1a": {"r²SCAN": 1.12, "PBEsol": 1.17, "RPBE": 1.12}, "on the Al site 2d": {"r²SCAN": 0.76, "PBEsol": 0.84, "RPBE": 0.77}, "on the Ni site": {"r²SCAN": 1.98, "PBEsol": 1.82, "RPBE": 1.65}, "in a hole 2.9 Å from a vacancy on the Ni site": {"r²SCAN": 1.37, "PBEsol": 1.25, "RPBE": 1.19}}, "at the bound that is rich in Al": {"between the sites": {"r²SCAN": 0.0, "PBEsol": 0.0, "RPBE": 0.0}, "on the Al site 1a": {"r²SCAN": 1.77, "PBEsol": 1.78, "RPBE": 1.72}, "on the Al site 2d": {"r²SCAN": 1.42, "PBEsol": 1.45, "RPBE": 1.37}, "on the Ni site": {"r²SCAN": 1.0, "PBEsol": 0.9, "RPBE": 0.76}, "in a hole 2.9 Å from a vacancy on the Ni site": {"r²SCAN": 0.38, "PBEsol": 0.33, "RPBE": 0.29}}, "halfway between those": {"between the sites": {"r²SCAN": 0.0, "PBEsol": 0.0, "RPBE": 0.0}, "on the Al site 1a": {"r²SCAN": 1.44, "PBEsol": 1.47, "RPBE": 1.42}, "on the Al site 2d": {"r²SCAN": 1.09, "PBEsol": 1.14, "RPBE": 1.07}, "on the Ni site": {"r²SCAN": 1.49, "PBEsol": 1.36, "RPBE": 1.2}, "in a hole 2.9 Å from a vacancy on the Ni site": {"r²SCAN": 0.88, "PBEsol": 0.79, "RPBE": 0.74}}}, "series": ["The resistivity of W between the sites in conductors for wiring", "The resistivity of foreign atoms between the sites of Ni2Al3", "The resistivity of W in place of an atom in conductors for wiring", "The resistivity of foreign atoms on the Al site 1a of Ni2Al3", "The resistivity of foreign atoms on the Al site 2d of Ni2Al3", "The resistivity of foreign atoms on the Ni site of Ni2Al3", "The resistivity of W paired with a vacancy or a displaced atom in conductors for wiring"], "structures, in r²SCAN": {"crystal": {"primitive vectors, Å": [[4.0062, 0.0, 0.0], [-2.0031, 3.4695, 0.0], [0.0, 0.0, 4.866]], "atoms, Å": ["Al 0 0 0", "Al 0 2.313 3.1547", "Al 2.0031 1.1565 1.7113", "Ni 0 2.313 0.7111", "Ni 2.0031 1.1565 4.1549"], "supercell, in primitive vectors": [[0, 0, 3], [2, 4, 1], [-2, 2, -1]]}, "W between the sites": {"place in the crystal, Å": [0.0, 0.0, 2.433], "nearest atoms, from there": ["W 0 0 0", "Al 0 2.451 0.747", "Al 2.122 1.225 -0.747", "Al 2.122 -1.225 0.747", "Al -2.122 -1.225 0.747", "Al 0 -2.451 -0.747", "Al -2.122 1.225 -0.747", "Al 0 0 -2.631", "Al 0 0 2.631", "Ni 0 2.292 -1.716", "Ni 1.985 1.146 1.716", "Ni 1.985 -1.146 -1.716", "Ni -1.985 -1.146 -1.716", "Ni 0 -2.292 1.716", "Ni -1.985 1.146 1.716", "Ni 0 2.336 3.172", "Ni 2.023 1.168 -3.172", "Ni 2.023 -1.168 3.172", "Ni -2.023 -1.168 3.172", "Ni 0 -2.336 -3.172", "Ni -2.023 1.168 -3.172"]}, "W on the Al site 1a": {"place in the crystal, Å": [0.0, 0.0, 0.0], "nearest atoms, from there": ["W 0 0 0", "Ni 0 2.312 0.724", "Ni 2.002 1.156 -0.724", "Ni 2.002 -1.156 0.724", "Ni -2.002 -1.156 0.724", "Ni 0 -2.312 -0.724", "Ni -2.002 1.156 -0.724", "Al 2.02 1.166 1.724", "Al 0 2.332 -1.724", "Al 2.02 -1.166 -1.724", "Al 0 -2.332 1.724", "Al -2.02 -1.166 -1.724", "Al -2.02 1.166 1.724", "Al 0 2.322 3.165", "Al 2.011 1.161 -3.165", "Al 2.011 -1.161 3.165", "Al -2.011 -1.161 3.165", "Al 0 -2.322 -3.165", "Al -2.011 1.161 -3.165", "Al 4.021 0 0", "Al 2.01 3.482 0", "Al -2.01 3.482 0", "Al 2.01 -3.482 0", "Al -2.01 -3.482 0", "Al -4.021 0 0"]}, "W on the Al site 2d": {"place in the crystal, Å": [0.0, 2.313, 3.155], "nearest atoms, from there": ["W 0 0 0.022", "Ni 0 0 -2.39", "Ni 1.953 -1.128 0.979", "Ni 0 2.256 0.979", "Ni -1.953 -1.128 0.979", "Ni 0 0 2.482", "Al 2.03 -1.172 -1.465", "Al 0 2.344 -1.465", "Al -2.03 -1.172 -1.465", "Al 2.025 1.169 1.719", "Al 0 -2.339 1.719", "Al -2.025 1.169 1.719", "Al 2.006 1.158 -3.142", "Al 0 -2.316 -3.142", "Al -2.006 1.158 -3.142", "Al 4.017 0.017 -0.001", "Al 2.023 3.471 -0.001", "Al -2.023 3.471 -0.001", "Al 1.994 -3.488 -0.001", "Al -1.994 -3.488 -0.001", "Al -4.017 0.017 -0.001", "Al 2.008 -1.159 3.432", "Al 0 2.319 3.432", "Al -2.008 -1.159 3.432", "Ni 1.998 -1.154 -3.877", "Ni 0 2.307 -3.877", "Ni -1.998 -1.154 -3.877"]}, "W on the Ni site": {"place in the crystal, Å": [0.0, 2.313, 0.711], "nearest atoms, from there": ["W 0 0 -0.048", "Al 0 0 2.482", "Al 2.098 1.211 -0.804", "Al 0 -2.422 -0.804", "Al -2.098 1.211 -0.804", "Al 0 0 -2.555", "Al 2.063 -1.191 1.047", "Al 0 2.382 1.047", "Al -2.063 -1.191 1.047", "Ni 2.003 -1.156 -1.431", "Ni 0 2.313 -1.431", "Ni -2.003 -1.156 -1.431", "Ni 4.023 -0.003 0.003", "Ni 2.009 3.485 0.003", "Ni -2.009 3.485 0.003", "Ni 2.014 -3.482 0.003", "Ni -2.014 -3.482 0.003", "Ni -4.023 -0.003 0.003", "Ni 2.025 -1.169 3.483", "Ni 0 2.339 3.483", "Ni -2.025 -1.169 3.483", "Al 2.038 -1.176 -3.881", "Al 0 2.353 -3.881", "Al -2.038 -1.176 -3.881", "Al 4.01 -2.315 -0.733", "Al 0 4.631 -0.733", "Al -4.01 -2.315 -0.733"]}, "W in a hole 2.9 Å from a vacancy on the Ni site": {"place of the site that lost its atom, Å": [0.0, 2.313, 0.711], "nearest atoms, from there": ["Al 0 0.025 -2.368", "Al 0 -2.235 -0.866", "Al 1.971 1.159 -0.793", "Al -1.971 1.159 -0.793", "Al 0 0.121 2.477", "Al 2.124 -1.128 0.971", "Al -2.124 -1.128 0.971", "Al 0 2.458 0.99", "Ni 0 2.342 -1.421", "Ni 2.051 -1.149 -1.46", "Ni -2.051 -1.149 -1.46", "W 0 -2.314 1.744", "Ni 3.972 0.006 -0.007", "Ni -3.972 0.006 -0.007", "Ni 1.977 -3.455 0.005", "Ni -1.977 -3.455 0.005", "Ni 1.996 3.461 -0.007", "Ni -1.996 3.461 -0.007", "Ni 0 2.305 3.416", "Ni 1.989 -1.166 3.439", "Ni -1.989 -1.166 3.439", "Al 0 2.305 -3.862", "Al 1.987 -1.145 -3.875", "Al -1.987 -1.145 -3.875", "Al 2.013 -3.471 -2.43", "Al -2.013 -3.471 -2.43", "Al 2.126 -3.548 2.473", "Al -2.126 -3.548 2.473", "Al 0 -4.765 0.974", "Al 0 -2.312 4.364", "Ni 0 -4.601 3.437"]}}, "run_times": ["r²SCAN relaxation of the perfect crystal in our DFT code (5 atoms): 13 s on 8 vCPUs (AMD EPYC).", "r²SCAN relaxations from several starts, without symmetry, in our DFT code, 5 runs (90 to 91 atoms): 371 to 1,270 s each on 16 vCPUs (AMD EPYC, Intel Xeon).", "r²SCAN search for lower electronic states in our DFT code, 5 runs (90 to 91 atoms): 304 to 627 s each on 16 vCPUs (AMD EPYC, AMD EPYC 9755, Intel Xeon, Intel Xeon 6975P-C).", "PBEsol stresses of the perfect crystal, for its volume, in our DFT code (5 atoms): 15 s on 8 vCPUs (AMD EPYC).", "PBEsol search for lower electronic states in our DFT code, 5 runs (90 to 91 atoms): 144 to 281 s each on 16 vCPUs (AMD EPYC, AMD EPYC 9755, Intel Xeon, Intel Xeon 6975P-C).", "RPBE stresses of the perfect crystal, for its volume, in our DFT code (5 atoms): 14 s on 8 vCPUs (AMD EPYC).", "RPBE search for lower electronic states in our DFT code, 5 runs (90 to 91 atoms): 179 to 488 s each on 16 vCPUs (AMD EPYC, Intel Xeon).", "r²SCAN relaxation in our DFT code, 5 runs (180 to 181 atoms): 117 to 460 s each on 16 vCPUs (AMD EPYC, AMD EPYC 9755, Intel Xeon, Intel Xeon 6975P-C).", "r²SCAN residual resistivity in our DFT code, 14 runs (90 to 181 atoms): 54 to 461 s each on 16 vCPUs (AMD EPYC, AMD EPYC 9755, AMD EPYC 9R45, Intel Xeon, Intel Xeon 6975P-C, Intel Xeon Platinum 8488C).", "PBEsol residual resistivity in our DFT code, 5 runs (180 to 181 atoms): 106 to 389 s each on 16 vCPUs (AMD EPYC, AMD EPYC 9755, Intel Xeon).", "RPBE residual resistivity in our DFT code, 5 runs (180 to 181 atoms): 184 to 359 s each on 16 vCPUs (AMD EPYC, AMD EPYC 9755, Intel Xeon, Intel Xeon 6975P-C).", "LAK stresses of the perfect crystal, for its volume, in our DFT code (5 atoms): 19 s on 8 vCPUs (AMD EPYC).", "LAK residual resistivity in our DFT code, 5 runs (180 to 181 atoms): 158 to 620 s each on 16 vCPUs (AMD EPYC, Intel Xeon).", "r²SCAN+SOC residual resistivity in our DFT code, 4 runs (90 to 91 atoms): 710 to 1,223 s each on 16 vCPUs (Intel Xeon, Intel Xeon 6975P-C, Intel Xeon Platinum 8488C).", "r²SCAN single point on the perfect supercell in our DFT code, 2 runs (90 to 180 atoms): 17 to 19 s each on 16 vCPUs (AMD EPYC).", "PBEsol single point on the perfect supercell in our DFT code (180 atoms): 18 s on 16 vCPUs (AMD EPYC).", "RPBE single point on the perfect supercell in our DFT code (180 atoms): 15 s on 16 vCPUs (AMD EPYC).", "r²SCAN stresses of the perfect crystal, for its volume, in our DFT code (5 atoms): 42 s on 8 vCPUs (Intel Xeon).", "r²SCAN+SOC residual resistivity in our DFT code, in which at least one calculation stopped for want of memory: 584 s on 16 vCPUs (AMD EPYC).", "r²SCAN+SOC residual resistivity in our DFT code (90 atoms): 38 s on one H100."]}